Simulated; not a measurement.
{"formula": "BaPt2O4", "space_group": "I4_1/a", "property": "plasma frequency and Fermi velocity", "method": {"name": "r²SCAN", "program": "The DFT code and BoltzTraP2 26.3.1", "known_error": "In our tests on 28 metals, its plasma frequencies missed the measured ones by 13% in the median and were mostly too high, most of all in the magnets Fe and FeSn, at 1.7 and 2.6 times the measured."}, "notes": ["BoltzTraP2 interpolated the bands from 456 irreducible k-points. The sums over the Fermi surface are at 300 K, without spin–orbit coupling. The plasma frequency is Drude's, unscreened. All electrons are taken to have one mean free path λ, which isn't calculated. Correlations that make electrons heavier are left out."], "caution": "The crystal's structure or ground state is in some doubt; see the notes after the results.", "structure": {"origin_choice": 2, "cell": {"a": 6.309, "c": 10.385}, "sites": [["Ba", "4a", 0, 0.25, 0.125], ["Pt", "8d", 0, 0, 0.5], ["O", "16f", 0.1549, 0.0111, 0.3355]], "relaxed_in": "r²SCAN", "starting_structure": "a calculated one from the Alexandria database"}, "values": {"plasma_frequency_eV": 1.85, "rms_fermi_velocity_1e5_m_per_s": 2.07, "resistivity_times_mean_free_path_1e-16_ohm_m2": 31.5, "lowest_plasma_frequency_eV": 1.73, "highest_plasma_frequency_eV": 2.07, "resistivity_times_mean_free_path_along_best_axis_1e-16_ohm_m2": 26.7, "resistivity_times_mean_free_path_along_worst_axis_1e-16_ohm_m2": 34.6}, "ground_state": {"method": "r²SCAN", "program": "dft", "energy_above_hull_meV_per_atom": 37, "magnetic_order": "none"}, "notes_on_the_results": {"notes": ["The plasma frequency is 1.73 eV in the ab plane and 2.07 along c, with a root mean square of 1.85. On their own k-mesh, these sums have 0.45 states per eV and atom at the Fermi level.", "The resistivity times λ is 34.6 × 10⁻¹⁶ Ω m² in the ab plane and 26.7 along c, with a harmonic mean of 31.5.", "The remaining notes are on the crystal's structure and ground state.", "The crystal lies 37 meV per atom above another structure of this formula, one from our own calculations in space group P-1."]}, "run_times": {"this_property": ["r²SCAN single point with band energies, 5 runs (14 atoms, 245 k-points): from 10 s (bands at 67 k-points) to 26 s (bands at 456 k-points) on 16 vCPUs (AMD EPYC), summing to 89 s.", "BoltzTraP2, band interpolation and Boltzmann transport, 3 runs (14 atoms, 6 bands): from 3 s (67 irreducible k-points) to 3 s (456 irreducible k-points) on 4 vCPUs (Intel Xeon), summing to 9 s.", "Together these used 24 vCPU-minutes."]}}